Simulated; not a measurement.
{"formula": "Sr4PtAg", "space_group": "C2/c", "property": "plasma frequency and Fermi velocity", "method": {"name": "r²SCAN", "program": "The DFT code and BoltzTraP2 26.3.1", "known_error": "In our tests on 28 metals, its plasma frequencies missed the measured ones by 13% in the median and were mostly too high, most of all in the magnets Fe and FeSn, at 1.7 and 2.6 times the measured."}, "notes": ["BoltzTraP2 interpolated the bands from 998 irreducible k-points. The sums over the Fermi surface are at 300 K, without spin–orbit coupling. The plasma frequency is Drude's, unscreened. All electrons are taken to have one mean free path λ, which isn't calculated. Correlations that make electrons heavier are left out."], "structure": {"cell": {"a": 9.842, "b": 16.007, "c": 7.53, "beta": 127.76}, "sites": [["Sr", "8f", 0.1517, 0.2071, 0.148], ["Sr", "8f", 0.2489, 0.0379, 0.7429], ["Pt", "4e", 0, 0.0745, 0.25], ["Ag", "4e", 0, 0.6293, 0.25]], "relaxed_in": "r²SCAN", "starting_structure": "a calculated one from the Alexandria database"}, "values": {"plasma_frequency_eV": 2.45, "rms_fermi_velocity_1e5_m_per_s": 3.84, "resistivity_times_mean_free_path_1e-16_ohm_m2": 33.7, "lowest_plasma_frequency_eV": 1.94, "highest_plasma_frequency_eV": 2.75, "resistivity_times_mean_free_path_along_best_axis_1e-16_ohm_m2": 27.2, "resistivity_times_mean_free_path_along_worst_axis_1e-16_ohm_m2": 47.0}, "ground_state": {"method": "r²SCAN", "program": "dft", "energy_above_hull_meV_per_atom": 62, "magnetic_order": "none"}, "notes_on_the_results": {"notes": ["The plasma frequency is 2.75 eV at 7° from the normal to the ab plane, 2.58 along b and 1.94 at 7° from a, with a root mean square of 2.45. On their own k-mesh, these sums have 0.61 states per eV and atom at the Fermi level.", "The resistivity times λ is 27.2 × 10⁻¹⁶ Ω m² at 8° from the normal to the ab plane, 32.1 along b and 47.0 at 8° from a, with a harmonic mean of 33.7."]}, "run_times": {"this_property": ["r²SCAN single point with band energies, 7 runs (12 atoms, 90 k-points): from 17 s (bands at 53 k-points) to 54 s (bands at 998 k-points) on 16 vCPUs, summing to 4.0 min.", "BoltzTraP2, band interpolation and Boltzmann transport, 4 runs (12 atoms): from 2 s (7 bands, 53 irreducible k-points) to 5 s (8 bands, 998 irreducible k-points) on 4 vCPUs (Intel Xeon), summing to 11 s.", "Together these used 64 vCPU-minutes."]}}